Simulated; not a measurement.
{"material": "SrCd", "space_group": "Pm-3m (221)", "method": "Plane-wave PAW DFT in our DFT code, on a perfect, fully ordered crystal, which may really be disordered, or stable only at another pressure or temperature. The main method, r²SCAN, relaxed it at 0 K within its space group, and searched its primitive cell for a lower electronic or magnetic state. Its Fermi surface is in r²SCAN, PBEsol, LAK (the meta-GGA of Lebeda, Aschebrock and Kümmel), HSE06 and r²SCAN with spin–orbit coupling, all from that structure and any moments, with no further search. Spin–orbit coupling is left out unless it's named. The interpolated bands were cut into sheets at a row of energies, for a thermal mean at 295 K, and Chambers's formula was summed over the electrons' semiclassical orbits on them, without magnetic breakdown. Except in any section on phonons, the scattering isn't calculated. Every state is assumed to have either the same mean free path λ or the same relaxation time, whose size then cancels from the weak-field Hall coefficient.", "definitions": "The Hall tensor R is that of E = (R B) × J, and is negative for electrons. Its mean is a third of its trace. The Hall density is 1/|eR|, from that mean, and counts the carriers only for a single round pocket. ρλ is the resistivity times an equal path, and its mean is that of the mean conductivity. The Hall mobility is the size of the mean R over the mean resistivity, so in an anisotropic metal it mixes directions. It's left out where the anisotropy is extreme, or puts it above the mobility for every choice of axes. The ballistic conductance is per area of the named plane. x lies along a, y in the plane of a and b, and z at right angles to both.", "tests": "Our tests, as shares of a Hall tensor's largest component (or of 0.5e-10 m³/C, if that is more), for assumed scattering: in the main method, finer meshes and sheets moved about 4,000 metals' tensors at 0 K by a median 0.3%, about one in 100 by over 10%, and the worst by 56%. Our own sum over the triangles stands in for the orbits where the usual sheets failed, where ρλ differs over tenfold between directions, or where the tensors at 0 and 295 K lie very far apart. In PBEsol, VASP with BoltzTraP2 repeated 131 cells of up to 8 atoms within a median 2.5% for equal paths and 5% for equal times, though a tenth were over about 20% off, and the worst 73%. The finer settings moved the mean transverse magnetoresistance at 100 T nm by a median 0.3% of itself and up to 20%, where it's over 0.001%. HSE06's k-mesh is twice as coarse as the others', and neither it nor the phonons' meshes were tested.", "lab_check": "Our Hall coefficients missed their lab check, which was fixed beforehand for equal paths. In 15 nonmagnetic compounds at room temperature, two of them silicides and none an aluminide, the main method's differed from the measured ones by a median 59%, with one sign wrong, and 5 of 14 elements' signs were wrong too. For equal times the compounds' differed by 57%, with no sign wrong. With the phonons' own scattering they differed by 39%, with no sign wrong, in the 14 that gave a value. Most of the measurements are of films or were read off figures, and three doubtful ones were left out. Other studies of three of our worst misses, which we looked for only afterwards, differ from those used by up to tenfold and lie nearer to ours, so these figures may overstate our errors up to twofold.", "series": ["Crystals in Pm-3m with 1 Cd and 1 X in the primitive cell: Hall coefficients", "Crystals in Pm-3m with 1 Sr and 1 X in the primitive cell: Hall coefficients"], "doubts": ["Some of these results are doubtful; see the notes after them."], "with_the_phonons'_scattering": {"method": "The linearised Boltzmann equation was solved at 295 K, at each functional's own 0 K lattice and without spin–orbit coupling, with harmonic phonons and their couplings from density-functional perturbation theory. It leaves out thermal expansion, anharmonicity, defects and all other scattering. The mean free path is ρλ over the resistivity, averaged over three axes.", "by_method": {"r²SCAN": {"Hall_coefficient_1e-10_m3_C": 0.696, "resistivity_uohm_cm": 19.1, "mean_free_path_nm": 7.26, "Hall_mobility_cm2_V_s": 3.6, "cell_lengths_A": [4.041, 4.041, 4.041]}, "PBEsol": {"Hall_coefficient_1e-10_m3_C": 1.14, "resistivity_uohm_cm": 19.8, "mean_free_path_nm": 7.51, "Hall_mobility_cm2_V_s": 5.7, "cell_lengths_A": [3.978, 3.978, 3.978]}, "RPBE": {"Hall_coefficient_1e-10_m3_C": 1.21, "resistivity_uohm_cm": 20.0, "mean_free_path_nm": 7.5, "Hall_mobility_cm2_V_s": 6.1, "cell_lengths_A": [4.155, 4.155, 4.155]}}, "the_resistivity's_lab_check": "This method missed its lab check. At room temperature the main method differed from the measured phonon-limited resistivities of 10 compounds by a factor of 1.6 on average (7 too low). Studies of one compound can differ by 70%. It differed from 16 less certain values, most of which include defects' resistance, by a factor of 1.9 on average (15 too low)."}, "Hall_coefficient_at_295_K_for_assumed_scattering_1e-10_m3_C": {"r²SCAN": {"equal_mean_free_paths": 0.73, "equal_relaxation_times": 0.409}, "PBEsol": {"equal_mean_free_paths": 0.744, "equal_relaxation_times": 0.875}, "LAK": {"equal_mean_free_paths": 0.768, "equal_relaxation_times": 0.477}, "HSE06": {"equal_mean_free_paths": 0.784, "equal_relaxation_times": 0.571}, "r²SCAN with spin–orbit coupling": {"equal_mean_free_paths": 0.656, "equal_relaxation_times": 0.346}}, "its_mean_for_equal_paths": {"sign": "All 5 methods with a value have it positive, though they share that assumption.", "range_across_methods_1e-10_m3_C": 0.128, "as_percent_of_their_mean_size": 17.0}, "from_that_mean": {"r²SCAN": {"sign": "as of holes", "Hall_density_1e22_per_cm3": 8.55, "Hall_density_per_atom": 2.82, "Hall_mobility_for_each_nm_of_path_cm2_V_s": 0.527}, "PBEsol": {"sign": "as of holes", "Hall_density_1e22_per_cm3": 8.39, "Hall_density_per_atom": 2.77, "Hall_mobility_for_each_nm_of_path_cm2_V_s": 0.497}, "LAK": {"sign": "as of holes", "Hall_density_1e22_per_cm3": 8.13, "Hall_density_per_atom": 2.68, "Hall_mobility_for_each_nm_of_path_cm2_V_s": 0.563}, "HSE06": {"sign": "as of holes", "Hall_density_1e22_per_cm3": 7.96, "Hall_density_per_atom": 2.63, "Hall_mobility_for_each_nm_of_path_cm2_V_s": 0.572}, "r²SCAN with spin–orbit coupling": {"sign": "as of holes", "Hall_density_1e22_per_cm3": 9.51, "Hall_density_per_atom": 3.14, "Hall_mobility_for_each_nm_of_path_cm2_V_s": 0.465}}, "by_band_in_r²SCAN_for_equal_paths": {"about": "The bands near the Fermi level, upwards in energy, but for those with next to no part. Two that a screw axis sticks together on a face of the zone count as one.", "bands": [{"percent_of_the_conductivity": 50.5, "part_of_the_mean_Hall_coefficient_1e-10_m3_C": 2.02}, {"percent_of_the_conductivity": 48.1, "part_of_the_mean_Hall_coefficient_1e-10_m3_C": -1.02}, {"percent_of_the_conductivity": 1.4, "part_of_the_mean_Hall_coefficient_1e-10_m3_C": -0.266}]}, "magnetoresistance": {"about": "The rise of the resistivity in a field, in % and to no finer than 0.001, for equal paths. It depends only on the field times the path. A mean is over fields and currents along x, y and z. These values have no lab check.", "transverse_mean": {"r²SCAN": {"100 T nm": 1.5, "1000 T nm": 31.0}, "PBEsol": {"100 T nm": 1.5, "1000 T nm": 34.0}, "LAK": {"100 T nm": 1.5, "1000 T nm": 31.0}, "HSE06": {"100 T nm": 1.5, "1000 T nm": 32.0}, "r²SCAN with spin–orbit coupling": {"100 T nm": 1.3, "1000 T nm": 30.0}}, "longitudinal_mean": {"r²SCAN": {"100 T nm": 0.39, "1000 T nm": 7.3}, "PBEsol": {"100 T nm": 0.54, "1000 T nm": 10.0}, "LAK": {"100 T nm": 0.38, "1000 T nm": 6.8}, "HSE06": {"100 T nm": 0.37, "1000 T nm": 6.9}, "r²SCAN with spin–orbit coupling": {"100 T nm": 0.26, "1000 T nm": 5.9}}}, "Fermi_surface": {"r²SCAN": {"rho_lambda_1e-16_ohm_m2": 13.9, "mean_speed_1e5_m_s": 7.61, "ballistic_conductance_1e15_S_m2": {"(001)": 0.484, "(110)": 0.548, "(111)": 0.586}}, "PBEsol": {"rho_lambda_1e-16_ohm_m2": 15.0, "mean_speed_1e5_m_s": 7.03, "ballistic_conductance_1e15_S_m2": {"(001)": 0.457, "(110)": 0.507, "(111)": 0.535}}, "LAK": {"rho_lambda_1e-16_ohm_m2": 13.6, "mean_speed_1e5_m_s": 7.68, "ballistic_conductance_1e15_S_m2": {"(001)": 0.491, "(110)": 0.558, "(111)": 0.596}}, "HSE06": {"rho_lambda_1e-16_ohm_m2": 13.7, "mean_speed_1e5_m_s": 8.41, "ballistic_conductance_1e15_S_m2": {"(001)": 0.486, "(110)": 0.554, "(111)": 0.595}}, "r²SCAN with spin–orbit coupling": {"rho_lambda_1e-16_ohm_m2": 14.1, "mean_speed_1e5_m_s": 7.5, "ballistic_conductance_1e15_S_m2": {"(001)": 0.476, "(110)": 0.538, "(111)": 0.575}}}, "at_0_K": {"Hall_coefficient_1e-10_m3_C": {"r²SCAN": {"equal_mean_free_paths": 0.737, "equal_relaxation_times": 0.415}}, "largest_change_of_a_component_with_finer_meshes_and_sheets_in_r²SCAN": {"equal_mean_free_paths": {"1e-10_m3_C": 0.002, "percent_of_the_largest_component": 0.3}, "equal_relaxation_times": {"1e-10_m3_C": 0.002, "percent_of_the_largest_component": 0.4}}}, "copper_calculated_likewise": {"Hall_coefficient_at_295_K_1e-10_m3_C": {"with_the_phonons'_scattering": {"r²SCAN": -0.399, "PBEsol": -0.389, "RPBE": -0.477}, "equal_mean_free_paths": {"r²SCAN": -0.357, "PBEsol": -0.358, "LAK": -0.35, "HSE06": -0.375}, "equal_relaxation_times": {"r²SCAN": -0.452, "PBEsol": -0.453, "LAK": -0.444, "HSE06": -0.472}}, "transverse_magnetoresistance_at_100_T_nm_percent": {"r²SCAN": 0.027, "PBEsol": 0.027, "LAK": 0.027, "HSE06": 0.028}}, "structure_in_r²SCAN": {"conventional_cell": {"lengths_A": [4.041, 4.041, 4.041], "angles_deg": [90.0, 90.0, 90.0]}, "primitive_vectors_A": [[4.041, 0.0, 0.0], [0.0, 4.041, 0.0], [0.0, 0.0, 4.041]], "fractional_sites": [["Sr", 0.0, 0.0, 0.0], ["Cd", 0.5, 0.5, 0.5]]}, "notes_on_the_results": {"doubts": ["In r²SCAN its bands' parts of the mean Hall coefficient for equal paths nearly cancel, so unequal scattering could change even its sign."]}, "run_times": ["r²SCAN relaxation of the crystal, with a search for lower electronic states, in our DFT code (2 atoms): 14 s on 32 vCPUs (AMD EPYC).", "r²SCAN Fermi sheets at 295 K, with their orbits in a magnetic field, in our DFT code (2 atoms): 95 s on 16 vCPUs (Intel Xeon).", "r²SCAN Fermi sheets at 0 K, with their orbits in a magnetic field, in our DFT code, 2 runs (2 atoms): 15 to 16 s each on 16 vCPUs (AMD EPYC, AMD EPYC 9755).", "PBEsol Fermi sheets at 295 K, with their orbits in a magnetic field, in our DFT code (2 atoms): 50 s on 16 vCPUs (Intel Xeon).", "LAK Fermi sheets at 295 K, with their orbits in a magnetic field, in our DFT code (2 atoms): 35 s on 16 vCPUs (AMD EPYC 9R45).", "HSE06 Fermi sheets at 295 K, with their orbits in a magnetic field, in our DFT code (2 atoms): 64 s on 16 vCPUs (Intel Xeon).", "r²SCAN with spin–orbit coupling Fermi sheets at 295 K, with their orbits in a magnetic field, in our DFT code (2 atoms): 47 s on 16 vCPUs (AMD EPYC).", "r²SCAN phonons and their Hall coefficient, in our DFT code (2 atoms): 202 s on 32 vCPUs (AMD EPYC).", "PBEsol relaxation of the crystal, with a search for lower electronic states, in our DFT code (2 atoms): 15 s on 32 vCPUs (Intel Xeon).", "PBEsol phonons and their Hall coefficient, in our DFT code (2 atoms): 161 s on 32 vCPUs (Intel Xeon).", "RPBE relaxation of the crystal, with a search for lower electronic states, in our DFT code (2 atoms): 20 s on 32 vCPUs (AMD EPYC 9755).", "RPBE phonons and their Hall coefficient, in our DFT code (2 atoms): 167 s on 32 vCPUs (AMD EPYC)."]}